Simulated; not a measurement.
{"formula": "LaMn3Sc4O12", "space_group": "Im-3", "property": "Bader charges", "method": {"name": "r²SCAN+U (U = 1.7 eV on Mn), with Bader's analysis of the density", "program": "our DFT code", "known_error": "In our tests on over 100 crystals, our DFT code's and VASP's mean charges of an element differed by 0.01 e in the median, and by about 0.3 e at most, in perchlorates, where our DFT code's match a calculation with all the electrons."}, "notes": ["A Bader charge is not an oxidation state: in a salt it's usually smaller, and in an alloy it also counts how the atoms share the space.", "Our own script averages the atoms' charges, and gives any maximum of the density on a bond between two like atoms of a non-metal or metalloid to those atoms.", "The remaining notes are on the crystal's structure and ground state.", "In our tests on oxides, the gap in r²SCAN with a U missed measured ones by 0.5 eV on average, and was about as often too wide as too narrow.", "r²SCAN+U can choose the wrong magnetic order, or give one to a crystal that really has none."], "structure": {"cell": {"a": 7.711}, "sites": [["La", "2a", 0, 0, 0], ["Mn", "6b", 0, 0.5, 0.5], ["Sc", "8c", 0.25, 0.25, 0.25], ["O", "24g", 0, 0.1655, 0.3131]], "relaxed_in": "r²SCAN+U (U = 1.7 eV on Mn)", "starting_structure": "a calculated one from the Alexandria database"}, "values": {"mean_charges_e": {"La": 2.13, "Mn": 1.79, "Sc": 2.1, "O": -1.32}, "mean_basin_volumes_Å3": {"La": 17.4, "Mn": 9.5, "Sc": 8.0, "O": 12.6}}, "ground_state": {"method": "r²SCAN+U", "program": "our DFT code", "energy_above_hull_meV_per_atom": 52, "magnetic_order": "antiferromagnetic"}, "run_times": {"this_property": ["Our DFT code, r²SCAN+U single point with Bader charges (40 atoms, 108 k-points, spin-polarised): 40 s on 16 vCPUs (Intel Xeon)."]}}